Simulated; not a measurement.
{"formula": "MgP2O6", "space_group": "C2/c", "property": "surface energy and band edges", "of": {"face": "(1 0 0)", "termination": "2 O, with P at 0.60 Å and O at 2.09 Å beneath it as cut"}, "method": {"name": "r²SCAN on a slab, with HSE06 for the band edges that are marked so", "program": "dft", "known_error": "In our tests on ten faces, ionisation energies were on average 0.4 eV off in HSE06 and 0.8 in r²SCAN, and up to 1.1 and 1.7 too low (MgO), and seven faces' affinities 0.3 and 0.4 eV off on average, and up to 0.9 and 1.2; the surface energy is untested."}, "notes": ["The band edges are the crystal's own, and leave out the face's states in the gap.", "The cut isn't flat, but goes round some atoms.", "The cut breaks 9.1 Mg–O (2.01 Å) bonds per nm², for the two new faces together.", "The slab is bare and stoichiometric. A learned potential (PET-OMat) chose its cut and starting positions, from which r²SCAN relaxed it, with its middle held. A reconstruction may have been missed.", "The remaining notes are on the crystal's structure and ground state.", "A crystal with this formula and space group has been made, but this one began from another, predicted structure, and needn't have the same arrangement of atoms.", "The gap in r²SCAN is typically 20 to 30% too narrow, by our tests."], "caution": "Some of these results are doubtful; see the notes after them.", "structure": {"cell": {"a": 9.676, "b": 8.828, "c": 4.993, "beta": 107.94}, "sites": [["Mg", "4e", 0, 0.11, 0.25], ["P", "8f", 0.2122, 0.4101, 0.2403], ["O", "8f", 0.1256, 0.0713, 0.6591], ["O", "8f", 0.1483, 0.2564, 0.1985], ["O", "8f", 0.1464, 0.4978, 0.4548]], "relaxed_in": "r²SCAN", "starting_structure": "a calculated one from the Alexandria database", "slab": {"atoms": 90, "thickness_A": 23.0, "surface_cell": {"a": 4.99, "b": 8.83, "gamma": 90.0}}}, "values": {"surface_energy_J_per_m2": 1.09, "ionisation_energy_eV": 11.27, "electron_affinity_eV": 4.57, "ionisation_energy_hse06_eV": 12.18, "electron_affinity_hse06_eV": 4.29, "gap_at_face_eV": 4.26, "filled_surface_states_above_valence_top_eV": 2.44, "tensile_surface_stress_averaged_over_directions_N_per_m": -0.3, "outer_atoms_move_out_from_slab_middle_A": {"O": {"least": -0.35, "greatest": -0.04}}}, "ground_state": {"method": "r²SCAN", "program": "dft", "energy_above_hull_meV_per_atom": 0, "magnetic_order": "none"}, "notes_on_the_results": {"notes": ["The gap is wider than any in our tests, so the band edges may be off by more than in those."]}, "run_times": {"this_property": ["The learned potential PET-OMat, first guess at the structure, which DFT may not use (18 atoms): 8 s on 4 vCPUs (AMD EPYC).", "The learned potential PET-OMat, screening and relaxations of candidate slabs, 3 runs (at most 128 atoms): from 2.4 min (1 face) to 10 min (13 faces) on 16 vCPUs (AMD EPYC), summing to 15 min.", "r²SCAN relaxation in a fixed cell, 8 runs (cell with vacuum): from 11 s (36 atoms, 12 k-points, 6 steps) to 64 s (54 atoms, 12 k-points, 7 steps) on 16 vCPUs, summing to 3.9 min.", "r²SCAN single point, 9 runs (cell with vacuum): from 9 s (54 atoms, 6 k-points) to 28 s (54 atoms, 20 k-points) on 16 vCPUs, summing to 2.6 min.", "r²SCAN single point, 6 runs: from 9 s (18 atoms, 80 k-points) to 27 s (54 atoms, 6 k-points, cell with vacuum) on 4 vCPUs (AMD EPYC), summing to 92 s.", "r²SCAN single point with band energies, 4 runs (cell with vacuum): from 39 s (54 atoms, 20 k-points, bands at 29 k-points) to 64 s (90 atoms, 15 k-points, bands at 22 k-points) on 16 vCPUs (AMD EPYC), summing to 3.5 min.", "r²SCAN single point with band energies, 2 runs (18 atoms, bands at 1 k-point): 6 s (30 k-points) and 8 s (45 k-points) on 4 vCPUs (AMD EPYC).", "HSE06 single point with band energies (18 atoms, 30 k-points, bands at 2 k-points): 8 s on 16 vCPUs (AMD EPYC).", "HSE06 single point, 4 runs (6 k-points, cell with vacuum): from 21 s (36 atoms) to 55 s (54 atoms) on 16 vCPUs (AMD EPYC), summing to 2.5 min.", "Together these used 7.5 vCPU-hours.", "These runs were for 4 cuts of its faces together."]}}